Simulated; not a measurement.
{"formula": "Ti3SnC2", "space_group": "P6_3/mmc", "property": "orbital make-up of the electronic states", "method": {"name": "r²SCAN, with Löwdin's projections of the states", "program": "our DFT code", "known_error": "In our tests on 61 crystals, our DFT code and VASP agreed within 0.05 eV on a centre and 1 point on a share nine times in ten, but another choice of orbitals often changes a share by 10 to 60% of itself, and typically moves a centre by 0.1 eV, or by 0.3 for an early metal's d and 0.7 for a metal's p."}, "notes": ["Our DFT code projects the states on free atoms' orbitals, made orthogonal by Löwdin's method, and our own script averages over energy, so counts and shares are approximate.", "A shell's centre is the mean energy of the middle 80% of its filled states, over all its element's atoms, and its marks are the means around their 10% and 90% points. Its count includes its share of the bonds, so a formally empty shell has one too.", "Energies are from the Fermi level, and states are counted down to −17 eV. A shell may have gaps between its marks, so its centre is a mean and needn't be a level. Weight in a distant band can pull a mark far out, and the centre too.", "Densities of states are of both spins, and are converged to about 5%, except beside narrow peaks and in dips. Those at the Fermi level are averaged over about 0.1 eV, so beside a steep edge they take in its tail.", "The rest of the states lies in shells that aren't named, such as most elements' outer s, or in no orbital, as between the atoms. Most metals' empty p shells aren't projected on, so their neighbours' counts and shares take in part of that weight.", "These states are calculated without spin–orbit coupling, which would split Sn 5p."], "structure": {"cell": {"a": 3.138, "c": 18.67}, "sites": [["Ti", "2a", 0, 0, 0], ["Ti", "4f", "1/3", "2/3", 0.1245], ["Sn", "2b", 0, 0, 0.25], ["C", "4f", "1/3", "2/3", 0.5685]], "relaxed_in": "r²SCAN", "starting_structure": "a calculated one from the Materials Project"}, "values": {"filled_shells": {"Ti 3d": {"electrons_per_atom": 2.8, "centre_eV": -2.91, "lower_mark_eV": null, "upper_mark_eV": -0.7}, "Sn 5s": {"electrons_per_atom": 1.4, "centre_eV": -7.85, "lower_mark_eV": -10.9, "upper_mark_eV": -3.3}, "Sn 5p": {"electrons_per_atom": 2.9, "centre_eV": null, "lower_mark_eV": null, "upper_mark_eV": -1.6}, "C 2p": {"electrons_per_atom": 3.4, "centre_eV": -3.57, "lower_mark_eV": -5.1, "upper_mark_eV": -2.4}}, "states_at_the_fermi_level_per_eV_per_atom": 0.33, "mean_states_per_eV_per_atom_in_ranges_from_the_fermi_level": {"−1.5 to 0 eV": 0.26, "−0.3 to 0 eV": 0.29, "0 to 0.3 eV": 0.34, "0 to 1.5 eV": 0.64}, "shares_at_the_fermi_level_percent": {"Ti 3d": 84, "Sn 5p": 7, "C 2p": 4, "Sn 5s": 1, "the rest": 4}, "states_at_the_fermi_level_per_eV_per_atom_of_its_element": {"Ti 3d": 0.56, "Sn 5s": 0.015, "Sn 5p": 0.14, "C 2p": 0.043}}, "ground_state": {"method": "r²SCAN", "program": "our DFT code", "energy_above_hull_meV_per_atom": 0, "magnetic_order": "none"}, "notes_on_the_results": {"notes": ["Part of Sn 5p lies far down, among the s bands, which pull its lower mark down to −8.6 eV, and can pull its centre too, which comes out at −3.71 eV, so neither is given as a value.", "Part of Ti 3d lies far down, among the s bands, which pull its lower mark down to −7.4 eV, so that isn't given as a value.", "Within 1.5 eV of the Fermi level the density of states, per eV and atom and averaged over about 0.1 eV, is highest (1.05) at +1.20 eV. Within 1.5 eV of the Fermi level it is lowest (0.21) at −0.60 eV."]}, "run_times": {"this_property": ["Our DFT code, r²SCAN single point with density of states (12 atoms, 507 k-points, 2,304-point k-mesh for the density of states): 16 s on 16 vCPUs (AMD EPYC)."]}}